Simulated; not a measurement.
{"formula": "CuCrW2O8", "space_group": "C2/c", "property": "electric field gradients and quadrupole couplings", "method": {"name": "r²SCAN+U (U = 1 eV on Cr and 3 eV on W)", "program": "dft", "known_error": "In our tests on 74 crystals, none a known magnet or with a U, 83 quadrupole couplings lay typically 10% from the measured ones, but small ones can be far off, and in four salts with nearly degenerate d orbitals Fe's Mössbauer splittings were mostly 1.6 to 3 times too large."}, "notes": ["The gradients are for atoms at rest. Vzz is the tensor's principal value of largest size. A coupling is the size of eQVzz/h, for the isotope's tabulated quadrupole moment Q (Stone, IAEA, INDC(NDS)-0833, 2021). A site's number counts its element's sites in the structure's order.", "Spin–orbit coupling is left out, which can move the gradients at and beside W. In our tests it moved some heavy elements' by next to nothing, and Bi's in Bi₂Se₃ by over half.", "We haven't compared a gradient at W with measurement, so the known error doesn't cover it.", "The gradients are those of the magnetic state, whose order, uneven filling of the orbitals or slight distortion can give a site a gradient or an asymmetry that the structure's symmetry forbids. Where it makes a site's atoms differ, the largest is given. An NQR line leaves out the hyperfine field of that order, which would split it.", "The remaining notes are on the crystal's structure and ground state.", "r²SCAN binds monovalent Cu in oxides too weakly against divalent Cu and the metal, by about 0.1 eV for each Cu atom in our test against measurement. So it makes Cu₂O unstable against CuO and Cu, though the real one is stable.", "In our tests on oxides, the gap in r²SCAN with a U missed measured ones by 0.5 eV on average, and was about as often too wide as too narrow.", "r²SCAN+U can choose the wrong magnetic order, or give one to a crystal that really has none."], "values": {"sites": {"Cu": {"Vzz_1e21_V_per_m2": -1.0, "asymmetry": 0.12, "Vzz_axis": "at 40° to its shortest bond (to O)", "isotope": "63Cu", "quadrupole_coupling_size_MHz": 5.34, "highest_NQR_line_MHz": 2.68}, "Cr": {"Vzz_1e21_V_per_m2": -0.82, "asymmetry": 0.37, "isotope": "53Cr", "quadrupole_coupling_size_MHz": 2.98, "highest_NQR_line_MHz": 1.52}, "W": {"Vzz_1e21_V_per_m2": 19.8, "asymmetry": 0.26}, "O1": {"Vzz_1e21_V_per_m2": -2.72, "asymmetry": 0.59, "isotope": "17O", "quadrupole_coupling_size_MHz": 1.69, "highest_NQR_line_MHz": 0.477}, "O2": {"Vzz_1e21_V_per_m2": -3.05, "asymmetry": 0.67, "isotope": "17O", "quadrupole_coupling_size_MHz": 1.89, "highest_NQR_line_MHz": 0.527}, "O3": {"Vzz_1e21_V_per_m2": -5.27, "asymmetry": 0.72, "isotope": "17O", "quadrupole_coupling_size_MHz": 3.26, "highest_NQR_line_MHz": 0.904}, "O4": {"Vzz_1e21_V_per_m2": -4.49, "asymmetry": 0.43, "isotope": "17O", "quadrupole_coupling_size_MHz": 2.78, "highest_NQR_line_MHz": 0.807}}}, "structure": {"cell": {"a": 9.244, "b": 11.368, "c": 4.923, "beta": 90.31}, "sites": [["Cu", "4e", 0, 0.1596, 0.25], ["Cr", "4e", 0, 0.6747, 0.25], ["W", "8f", 0.2489, 0.4106, 0.2572], ["O", "8f", 0.1178, 0.3189, 0.0846], ["O", "8f", 0.1228, 0.1947, 0.6076], ["O", "8f", 0.1354, 0.44, 0.5807], ["O", "8f", 0.145, 0.0486, 0.0563]], "relaxed_in": "r²SCAN+U (U = 1 eV on Cr and 3 eV on W)", "starting_structure": "a calculated one from the Alexandria database"}, "ground_state": {"method": "r²SCAN+U", "program": "dft", "energy_above_hull_meV_per_atom": 28, "magnetic_order": "antiferromagnetic"}, "notes_on_the_results": {"notes": ["By Löwdin's projections, Cu's d orbitals hold 9.66 electrons, and dxy + dx²−y² − (dxz + dyz)/2 − dz² is 0.00, with z along the axis of Vzz. These counts move charge from anions to cations, so they compare only between sites with like neighbours, and to about 0.03 electron. A positive imbalance makes Vzz more positive, but uneven p orbitals, which aren't counted, often outweigh it."]}, "run_times": {"this_property": ["r²SCAN+U single point with electric field gradients (24 atoms, 168 k-points, spin-polarised): 59 s on 16 vCPUs (AMD EPYC).", "r²SCAN+U single point (24 atoms, 168 k-points, spin-polarised): 79 s on 16 vCPUs (AMD EPYC).", "Together these used 37 vCPU-minutes."]}}